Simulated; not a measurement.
{"formula": "La3FeAl3Si2", "space_group": "P-62m", "property": "orbital make-up of the electronic states", "method": {"name": "r²SCAN, with Löwdin's projections of the states", "program": "our DFT code", "known_error": "In our tests on 61 crystals, our DFT code and VASP agreed within 0.05 eV on a centre and 1 point on a share nine times in ten, but another choice of orbitals often changes a share by 10 to 60% of itself, and typically moves a centre by 0.1 eV, or by 0.3 for an early metal's d and 0.7 for a metal's p."}, "notes": ["Our DFT code projects the states on free atoms' orbitals, made orthogonal by Löwdin's method, and our own script averages over energy, so counts and shares are approximate.", "A shell's centre is the mean energy of the middle 80% of its filled states, over all its element's atoms, and its marks are the means around their 10% and 90% points. Its count includes its share of the bonds, so a formally empty shell has one too.", "Energies are from the Fermi level, and states are counted down to −12 eV, or −17 for La 5d, Al 3p and Si 3p. A shell may have gaps between its marks, so its centre is a mean and needn't be a level. Weight in a distant band can pull a mark far out, and the centre too.", "Densities of states are of both spins, and are converged to about 5%, except beside narrow peaks and in dips. Those at the Fermi level are averaged over about 0.1 eV, so beside a steep edge they take in its tail.", "The rest of the states lies in shells that aren't named, such as most elements' outer s, or in no orbital, as between the atoms. Most metals' empty p shells aren't projected on, so their neighbours' counts and shares take in part of that weight.", "The d shell of La is wide enough to take in part of the neighbours' states, so its weight in the filled states and at the Fermi level can be too high.", "The f shell of La is empty in the free atom, so its count is mixed in from other states, and its weight in the filled states and at the Fermi level depends much on the projection.", "The remaining notes are on the crystal's structure and ground state.", "r²SCAN puts the magnetic metals Cr, Fe and Co too low in energy beside many of their compounds, so one that has been made can seem unstable, most of all where that element is among its competing phases.", "r²SCAN can give a metal moments that are too large, or that the real one lacks, and can choose the wrong order."], "caution": "The crystal's structure or ground state is in some doubt; see the notes after the results.", "values": {"filled_shells": {"La 5d": {"electrons_per_atom": 2.3, "centre_eV": -2.3, "lower_mark_eV": -6.5, "upper_mark_eV": -0.5}, "La 4f": {"electrons_per_atom": 0.2, "centre_eV": -1.53, "lower_mark_eV": -4.3, "upper_mark_eV": -0.3}, "Fe 3d": {"electrons_per_atom": 6.7, "centre_eV": -2.3, "lower_mark_eV": -3.4, "upper_mark_eV": -0.4}, "Al 3p": {"electrons_per_atom": 2.1, "centre_eV": -2.84, "lower_mark_eV": -7.9, "upper_mark_eV": -0.7}, "Si 3p": {"electrons_per_atom": 2.9, "centre_eV": -2.14, "lower_mark_eV": -5.7, "upper_mark_eV": -0.7}}, "states_at_the_fermi_level_per_eV_per_atom": 0.32, "mean_states_per_eV_per_atom_in_ranges_from_the_fermi_level": {"−1.5 to 0 eV": 0.73, "−0.3 to 0 eV": 0.53, "0 to 0.3 eV": 0.27, "0 to 1.5 eV": 0.54}, "shares_at_the_fermi_level_percent": {"La 5d": 35, "Fe 3d": 33, "Al 3p": 11, "Si 3p": 9, "La 4f": 4, "the rest": 8}, "states_at_the_fermi_level_per_eV_per_atom_of_its_element": {"La 5d": 0.34, "La 4f": 0.035, "Fe 3d": 0.96, "Al 3p": 0.1, "Si 3p": 0.13}}, "structure": {"cell": {"a": 7.217, "c": 4.399}, "sites": [["La", "3f", 0.4075, 0, 0], ["Fe", "1a", 0, 0, 0], ["Al", "3g", 0.7767, 0, 0.5], ["Si", "2d", "1/3", "2/3", 0.5]], "relaxed_in": "r²SCAN", "starting_structure": "a calculated one from the Alexandria database"}, "ground_state": {"method": "r²SCAN", "program": "our DFT code", "energy_above_hull_meV_per_atom": 88, "magnetic_order": "antiferromagnetic"}, "notes_on_the_results": {"notes": ["Within 1.5 eV of the Fermi level the density of states, per eV and atom and averaged over about 0.1 eV, is highest (1.06) at the upper end of that range. Within 1.5 eV of the Fermi level it is lowest (0.18) at +0.05 eV.", "The remaining notes are on the crystal's structure and ground state.", "In its magnetic order, a distortion strains the crystal by up to 0.3% and shifts atoms by up to 0.01 Å, which is averaged out in the structure that is given."]}, "run_times": {"this_property": ["Our DFT code, r²SCAN single point with density of states (18 atoms, 7×7×7 k-mesh, 12×12×12 k-mesh for the density of states, spin-polarised): 2.9 min on 16 vCPUs (AMD EPYC)."]}}